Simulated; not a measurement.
{"formula": "LaRh4Sn6", "space_group": "I-42m", "property": "optical response and colour of a metal", "method": {"name": "r²SCAN", "program": "dft", "known_error": "In our tests on 21 metals, its reflectance near 633 nm missed the measured one by 4 percentage points in the median, but by 19 to 28 in copper, TiN and AuAl₂, and in an earlier test by 38 in VN."}, "notes": ["The spectrum is that of independent particles, without local fields or spin–orbit coupling. The free electrons' damping isn't calculated, but taken as 0.1 eV. The transitions between bands are smeared by 0.1 eV, and their lifetimes, which would smooth peaks and dips, are left out.", "A reflectance is a flat surface's at normal incidence, and the colour is that of its mirror reflection in daylight. They and ε are means over polarisations. The film is free-standing and has that mean ε, and the sunlight is AM1.5G. The sphere is far smaller than the wavelength, and a value for a range is a mean over photon energy.", "r²SCAN misplaces the f levels of La, so the transitions from or to them are unreliable.", "The lowest plasmon is taken as the first energy at which ε₁ rises through zero with an ε₂ under 2, or under 5 if that zero is sharp. The strongest peak of energy loss can lie far higher. Over 8 eV ε₁ often grazes zero, so the plasmon can be many eV wide, and another zero could have counted. Its energy hasn't been tested against measurement."], "structure": {"cell": {"a": 7.014, "c": 9.649}, "sites": [["La", "2a", 0, 0, 0], ["Rh", "8i", 0.1807, 0.1807, 0.417], ["Sn", "4c", 0, 0.5, 0], ["Sn", "8i", 0.1717, 0.1717, 0.6968]], "relaxed_in": "r²SCAN", "starting_structure": "a calculated one from the Open Quantum Materials Database"}, "values": {"unscreened_plasma_energy_of_free_electrons_eV": 2.8, "least_unscreened_plasma_energy_over_polarisations_eV": 1.87, "polarisation_of_plasmon_and_onset": "across c", "lowest_plasmon_eV": 14.62, "interband_onset_eV": null, "reflectance_percent": {"450 nm": 51, "550 nm": 52, "633 nm": 50, "650 nm": 50}, "permittivity_at_633_nm": {"ε1": 15, "ε2": 21}, "interband_ε2": {"0.5 eV": 31, "0.75 eV": 18, "1 eV": 14, "1.25 eV": 11, "1.5 eV": 15, "2 eV": 22, "3 eV": 17, "5 eV": 10}, "colour_CIELAB": {"L*": 77, "a*": -2, "b*": 1, "C*": 3}, "sunlight_absorbed_by_an_opaque_piece_percent": 51, "daylight_through_a_10_nm_film_percent": 18, "width_of_hyperbolic_range_eV": 0.0, "absorption_of_a_small_sphere_in_water_um2_per_um3": {"400 to 700 nm": 11, "700 to 1350 nm": 4.3}, "mean_interband_ε2_from_800_to_2500_nm": 16}, "ground_state": {"method": "r²SCAN", "program": "dft", "energy_above_hull_meV_per_atom": 0, "magnetic_order": "none"}, "notes_on_the_results": {"notes": ["The free electrons' plasma energy is 2.80 eV (3.2 across c and 1.9 along c). The plasmon is given for light polarised across c, where the crystal conducts best. That polarisation's ε₁ first rises through zero at 0.84 eV, but with an ε₂ of 16 that is too damped to count as a plasmon. The lowest zero that is sharp, or has little loss, is the plasmon at 14.62 eV.", "Up to 8 eV, the mean ε₂ of the transitions between bands has a local peak of 23 at 2.2 eV. For light polarised across c, the ε₂ of the transitions between bands is already over 1 at 0.3 eV, the lowest energy that is looked at, so no onset is given. A clear window, in which it stays under 1 just above the plasmon, is looked for only where the plasmon lies under 5 eV.", "The absorption of a small sphere of it in water has no strong, clear peak between 0.5 and 5 eV, but rises to 49 μm² per μm³ by 5 eV. The sphere's plasmon needs ε₁ near −3.5 and a small ε₂.", "From 0.3 eV, the lowest energy that is looked at, to 0.84 eV, ε₁ is negative for one polarisation and positive for another, and that is the widest of several such stretches. But to count as hyperbolic it has to be larger in size than ε₂ in both, and no such range is 0.05 eV wide. Within that stretch it comes nearest at 0.43 eV, where ε is −47 + 61i across c and 21 + 28i along c."]}, "run_times": {"this_property": ["r²SCAN single point with independent-particle optics (11 atoms, 7×7×7 k-mesh, 183 bands, k·p interpolation between the k-points): 2.5 min on 4 vCPUs (AMD EPYC)."]}}